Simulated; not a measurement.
{"formula": "Tl3Ce3SnS8", "space_group": "R-3m", "property": "magnetic ground state among collinear orders", "method": {"name": "r²SCAN+rVV10", "program": "dft", "known_error": "On compounds of Ce, Yb and the actinides in our tests, it told rightly whether a magnet has a net moment or is an antiferromagnet in 29 of 41, and gave moments to 30 of 43 that have no magnetic order. Its competing phases and elements may have used any of our builds. Put on one zero, their energies agreed within 0.13 meV per atom in nine of ten, but about one magnetic run in fifty ended in another state."}, "notes": ["The moments are spins alone, and a site's is that within a sphere whose radius is about 0.4 of its atom's shortest bond.", "The values with spin–orbit coupling rest on a further run, with no atom moved and the spins started along c. All the others leave it out. A small change in Ce's spin doesn't show that the coupling matters little.", "The polarisation is averaged over about 0.1 eV.", "r²SCAN leaves the 4f electron of trivalent Ce at the Fermi level, which can make an insulator a metal. A partly filled 4f shell has several states in r²SCAN, and a calculation can end in one that is up to 0.1 eV per atom above the lowest.", "r²SCAN+rVV10 can give a metal moments that are too large, or that the real one lacks, and can choose the wrong order.", "The moment on Ce is the spin alone, without the orbital moment, which opposes the spin and is usually larger."], "caution": "Some of these results are doubtful; see the notes after them.", "values": {"magnetic_order": "ferrimagnetic", "kind_of_order_is_decided_in_this_method": false, "net_moment_μB_per_formula_unit": 0.88, "magnetisation_T": 0.024, "site_moments_μB": {"Ce": [0.86, -0.87]}, "spin_polarisation_at_fermi_level_percent": 26, "with_spin_orbit": {"sizes_of_spin_moments_μB": {"Ce": 0.83}, "net_spin_moment_μB_per_formula_unit": 0.83}, "without_it_on_the_same_k_points": {"sizes_of_spin_moments_μB": {"Ce": 0.85}, "net_spin_moment_μB_per_formula_unit": 0.86}, "list_of_orders": [{"order": "the ground state's order (spins opposed in 2/3 of the Ce–Ce pairs at 4.09 Å, 2/3 at 7.08 Å and 2/3 at 7.83 Å)", "energy_meV_per_magnetic_atom": -100}, {"order": "spins opposed in 2/3 of the Ce–Ce pairs at 4.09 Å, 1/3 at 7.08 Å and 1/3 at 7.83 Å", "energy_meV_per_magnetic_atom": -100}, {"order": "spins opposed in none of the Ce–Ce pairs at 4.09 Å, none at 7.08 Å and all at 7.83 Å", "energy_meV_per_magnetic_atom": -0.1}, {"order": "parallel spins", "energy_meV_per_magnetic_atom": 0}]}, "structure": {"cell": {"a": 8.179, "c": 22.39}, "sites": [["Tl", "9d", 0.5, 0, 0.5], ["Ce", "9e", 0.5, 0, 0], ["Sn", "3a", 0, 0, 0], ["S", "6c", 0, 0, 0.2647], ["S", "18h", 0.1771, 0.8229, 0.6016]], "relaxed_in": "r²SCAN+rVV10", "starting_structure": "a calculated one from the Alexandria database"}, "ground_state": {"method": "r²SCAN+rVV10", "program": "dft", "energy_above_hull_meV_per_atom": 65}, "notes_on_the_results": {"notes": ["By their coarse meshes of k-points, the list's energies can be several meV off.", "The magnetic order is undecided, since the lowest states are too close to rank with confidence. One of them has opposed spins and no net moment, and the values are for another. Spins are opposed in 2/3 of the Ce–Ce pairs at 4.09 Å.", "This is the lowest state found from five collinear starts. The list's distances and energies, per Ce, are from rougher runs with fewer k-points, on the structure relaxed from parallel spins. With the two compared states relaxed and with the full k-points, this state lies 98 meV per Ce below parallel spins. The list leaves out the state without moments, which lies at +255.", "In our runs on such 4f spins, the parallel order and the best opposed one mostly lie within a few meV, so a difference this large probably comes from another filling of the 4f orbitals. So the order is in doubt."]}}